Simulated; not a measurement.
{"formula": "TaSbO4", "space_group": "Pnna", "property": "a calculation that gave no result", "of": {"calculation": "a search for hops corrected by DFT", "settings": {"ion": "O", "by": "interstitial", "directions": 1}}, "method": {"name": "a search for hops corrected by DFT, for the crystal as relaxed in r²SCAN", "program": "UPET 0.3.1, and the DFT code"}, "notes": ["The remaining notes are on the crystal's structure and ground state.", "In a wide-gap oxide of Ti, V, Nb, Ta, Mo or W, the gap in r²SCAN is typically 0 to 15% below the measured edge of absorption, by our tests."], "structure": {"cell": {"a": 5.56, "b": 11.887, "c": 4.97}, "sites": [["Ta", "4d", 0.1236, 0.25, 0.25], ["Sb", "4c", 0.25, 0, 0.6958], ["O", "8e", 0.0808, 0.0948, 0.4165], ["O", "8e", 0.1513, 0.6991, 0.5075]], "relaxed_in": "r²SCAN", "starting_structure": "a calculated one from the Materials Project"}, "ground_state": {"method": "r²SCAN", "program": "dft", "energy_above_hull_meV_per_atom": 0, "magnetic_order": "none"}, "notes_on_the_results": {"notes": ["No barrier is given for interstitial O, since DFT didn't settle the saddle in 10 steps from the learned potential's structure. The search ran in the learned potential PET-OMat, in a supercell of 96 atoms that repeats every 11.1 Å, with the crystal's lattice held. The interstitial is made by adding O²⁻, against a uniform background charge. In PET-OMat the perfect supercell is slightly unstable: relaxed from small random shifts, its atoms end up to 0.29 Å from their sites, and its energy falls by 2.2 meV per atom, or 0.21 eV in all. The hops are those of the distorted supercell, with one of each kind standing for the rest. As the potential relaxes it in this supercell, without DFT, the interstitial can rest in several forms. Form A is at (0.19, 0.02, 0.03), with 1 Sb at 1.84 Å and 5 O at 2.49 to 2.84 Å. Form B, which is 0.44 eV higher, is a pair of O atoms 2.25 Å apart that share one O1 site. Form C, which is 0.73 eV higher, is at (0.26, 0.18, 0.61), with 2 Ta at 1.97 to 2.05 Å, 1 Sb at 2.11 Å and 4 O at 2.25 to 2.43 Å. Form D, which is 0.73 eV higher, is at (0.33, 0.13, 0.12), with 1 Ta at 2.01 Å and 1 O at 1.48 Å. In r²SCAN, form C is the lowest, and form B is 0.05 eV higher and form A is 0.63 eV higher. As DFT relaxed form A, an atom moved 0.8 Å, so its energy may be another form's. As DFT relaxed form C, an atom moved 1.1 Å, so its energy may be another form's. Energies are counted from the interstitial's lowest form, and the potential's values, in the same supercell, are in brackets. Those values, all of the potential's other figures below and the lengths of the hops come from structures that the potential relaxed and DFT didn't. The potential's figures are counted from its own lowest form, which it puts 0.73 eV below the one that is lowest in r²SCAN. The interstitial's hops calculated in r²SCAN are one from form A to form A, of 0.82 Å in the ab plane, with its saddle at 1.19 eV (0.01); one from form A to form A, of 2.15 Å, at 2.51 eV (0.39). DFT's steps broke off before they had settled the saddle at 1.19 eV and the saddle at 2.51 eV, so each of those energies is only the last step's, and is no result. The potential's own energies, on structures that it relaxed and DFT didn't, give 0.39 eV in this supercell. Taken as they stand, DFT's give a path along a at 2.51 eV. That figure comes from a run that broke down, so it is no result. Within one search, any second potential only recalculates the energies, with no atom moved, and its figures aren't given here."]}, "run_times": {"this_calculation": ["The learned potential PET-MAD, relaxations and nudged elastic bands for an interstitial's hops, then single points of the smaller cell in PET-OMat (97 atoms, at least 5 paths, minima and saddles relaxed again with 289 atoms): 4.2 h on 16 vCPUs (Intel Xeon).", "The learned potential PET-OMat, relaxations and nudged elastic bands for an interstitial's hops, then single points of the smaller cell in PET-MAD (97 atoms, at least 3 paths, minima and saddles relaxed again with 289 atoms): 16 min on 16 vCPUs (AMD EPYC).", "The learned potential PET-OMat, finite-difference Hessian to precondition DFT's steps, 5 runs (97 atoms): 55 to 65 s each on 4 vCPUs (Intel Xeon), summing to 4.9 min.", "r²SCAN single point, 46 runs (97 atoms, 1 k-point, charged cell): 19 to 80 s each on 4 vCPUs, summing to 33 min.", "Together these used 74 vCPU-hours."]}}